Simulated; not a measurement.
{"material": "amorphous SiO₂/largely crystalline HfO₂ with an oxide layer of 75% Ac and 25% Pm", "family": "dipole layers between amorphous silica and largely crystalline hafnia", "design": {"dopant": "Ac", "codopant": "Pm", "share": 25}, "added_cations_1e14_per_cm2": {"Ac": 5.44, "Pm": 1.81}, "method": "Learned potentials made this structure. NEP89 quenched the two films, and PET-MAD relaxed them, and then, with every mass set to 25 u, melted the middle of the stack at 5000 K, held it at 3200 K for 4.5 ps, cooled it to 1400 K in 9 ps and then to 100 K, and relaxed it. r²SCAN in our DFT code at 500 eV (PAW, Γ point, dipole correction) then relaxed it for up to 12 steps, towards 0.12 eV/Å. Atoms tagged 0 stayed where the potentials put them, and those tagged 2 moved as one body. The undoped stacks' and crystalline oxides' values were calculated beforehand in our DFT code, with the same PAW files. A threshold shift is the vacuum step of a blank, which is the same stack with a layer of HfO₂, less this stack's. The learned potential is poor for open 4f shells, so it melted La in place of Pm, and only the DFT relaxation tells the two apart. There Pm is trivalent, with its 4f electrons held in the core, so their levels are left out of the gap.", "check_against_measurements": "This method missed its check: for six elements, differences between mean shifts were 0.32 V off, where 0.25 was allowed and predicting no change gives 0.44. That supports a large change's direction, and not its size. The other quantities are unchecked. No measured shift was compared for Ac. No measured shift was compared for Pm.", "limits": "There is no silicon channel, gate metal or fixed charge, and the layer was put at the interface by hand. The potentials have no explicit long-range electrostatics. PET-MAD's energies favour large dipoles more than r²SCAN's do, so it probably exaggerates differences between layers. The slab's free faces can set its gap. The melt's height is fixed by an assumed volume for each oxide, which the added thickness mostly repeats.", "note": "This is one small glass. Its step scatters from glass to glass by 0.6 to 1.2 V, depending on the layer, so only the mean of many is a prediction. A state's shares are as our DFT code divides it among the atoms, and another division would give other shares.", "caution": "Some of these results are doubtful; see the notes after them.", "zero_of_the_shifts": "The blank only adds HfO₂ to HfO₂, which should shift nothing, yet its vacuum step lies 0.26 ± 0.05 V from that of the stack with no layer, for an unknown cause. So the zero of these shifts is unsure by about that much, and those from the blank were mostly more negative than the measured ones.", "threshold_shift_of_all_cells_V": {"mean": -0.536, "standard_error": 0.059, "cells": 127, "mean_from_the_stack_with_no_layer": -0.267}, "r2SCAN": {"vacuum_step_hafnia_less_silica_eV": -0.411, "slab_gap_eV": 4.17, "highest_filled_state_shares": {"Si": 0.0, "O": 0.93, "Hf": 0.04, "Ac": 0.02, "Pm": 0.0}, "lowest_empty_state_shares": {"Si": 0.1, "O": 0.67, "Hf": 0.03, "Ac": 0.17, "Pm": 0.03}, "threshold_shift_V": -0.55, "largest_force_left_eV_per_angstrom": 0.638, "dopants": {"Ac": {"effective_coordination_number": 6.1, "oxygen_bond_angstrom": 2.546, "share_of_its_oxygens_on_Si": 0.26, "share_of_its_oxygens_on_Hf": 0.67}, "Pm": {"effective_coordination_number": 5.54, "oxygen_bond_angstrom": 2.35, "share_of_its_oxygens_on_Si": 0.5, "share_of_its_oxygens_on_Hf": 0.4}}, "Si_O_Si_bridges": 44, "oxygens_on_one_Si": 8, "O_O_bonds": 0}, "structure_from_the_learned_potentials": {"cell_angstrom": [10.5, 10.5, 30.0], "elements": "Si O Si O O Si Si O Si O O O O Si O Si O O O O Si O Si O O Si Si Si O O O O Si O O Si O O O Si O O O Si O Si O O O O O O O Si Si O O O O O O O Si Si Si O Si O O Si O O Hf Hf Hf Hf Hf O O O Hf Hf O Hf Hf O O O O O O Hf O O O O O O Hf Hf O Hf O O O O O O Hf O O O Hf O Hf O Hf Hf O O O O O Hf O Hf O O O O O Hf Hf O Hf Hf O O O O O O O O O O Ac O O Ac Ac Pm O Pm O O Ac Ac Ac O O O O O", "tags": "11110010100100000000010111100001010100101010001010110011000111111111001122212222211122112112121211111212111212122212112122121212122112212111212211111111111111111111", "positions_angstrom": [[7.754, 5.034, 9.054], [8.432, 2.778, 12.471], [1.578, 1.71, 11.643], [0.432, 9.7, 14.831], [0.617, 8.298, 5.86], [5.634, 7.336, 8.54], [7.094, 3.631, 12.104], [6.863, 6.361, 8.99], [8.815, 9.937, 11.256], [8.092, 10.269, 7.936], [0.619, 5.64, 5.995], [4.809, 7.457, 9.944], [3.835, 1.949, 5.37], [0.667, 4.243, 6.826], [4.625, 6.351, 7.714], [8.202, 0.136, 6.342], [4.425, 3.103, 7.611], [7.179, 9.641, 5.53], [0.771, 4.534, 8.424], [8.822, 2.155, 8.57], [4.677, 1.736, 8.449], [7.406, 4.393, 10.556], [8.435, 2.931, 7.203], [1.977, 8.931, 10.162], [9.93, 6.046, 15.653], [4.385, 6.429, 11.167], [4.243, 3.163, 11.129], [1.352, 7.004, 6.456], [7.817, 1.752, 6.219], [5.42, 7.312, 5.368], [9.778, 3.491, 6.503], [9.996, 9.569, 10.186], [3.579, 0.453, 6.012], [9.639, 5.16, 12.371], [2.006, 3.444, 6.393], [1.596, 7.741, 11.198], [9.753, 10.49, 5.861], [1.272, 7.04, 8.089], [6.958, 4.73, 13.255], [5.799, 8.831, 5.934], [3.003, 2.498, 12.032], [2.869, 7.014, 5.907], [1.595, 0.502, 12.796], [7.788, 0.97, 8.984], [6.238, 1.427, 8.773], [0.658, 9.84, 6.357], [9.233, 5.752, 9.083], [2.009, 0.063, 5.803], [0.7, 6.578, 10.502], [0.725, 9.852, 7.966], [7.98, 0.629, 10.538], [10.307, 3.606, 14.395], [3.978, 0.544, 7.59], [3.627, 3.347, 6.215], [0.466, 9.829, 13.247], [1.38, 0.976, 10.193], [5.976, 8.555, 7.527], [4.214, 4.76, 5.616], [7.401, 4.099, 7.726], [0.912, 8.4, 12.538], [9.595, 10.408, 12.612], [4.052, 2.164, 9.873], [0.518, 4.85, 15.352], [0.365, 5.998, 9.031], [9.824, 3.643, 12.794], [5.669, 2.842, 11.869], [0.915, 10.014, 9.565], [1.964, 5.355, 14.848], [4.566, 9.791, 5.452], [4.319, 6.324, 6.112], [0.444, 2.788, 11.946], [2.938, 7.004, 11.729], [6.848, 4.334, 23.1], [9.435, 2.581, 24.199], [4.185, 9.583, 24.191], [6.125, 2.494, 17.106], [9.437, 9.581, 24.196], [8.288, 0.834, 24.624], [5.439, 6.082, 22.616], [2.717, 6.083, 22.811], [1.601, 4.334, 23.103], [5.374, 6.074, 20.324], [4.017, 0.802, 20.458], [0.443, 2.748, 20.494], [9.434, 6.08, 24.198], [5.479, 4.337, 24.575], [1.726, 9.406, 18.867], [6.656, 7.75, 20.905], [0.228, 7.836, 24.565], [2.581, 7.688, 16.678], [9.916, 10.441, 18.434], [1.601, 7.834, 23.095], [6.657, 2.448, 19.15], [8.287, 4.334, 24.627], [4.608, 6.421, 18.44], [0.228, 4.329, 24.572], [8.074, 7.934, 17.223], [1.116, 0.815, 20.893], [3.139, 7.831, 18.602], [2.802, 0.727, 18.631], [9.939, 7.448, 19.31], [6.85, 7.829, 23.096], [7.179, 5.953, 19.026], [2.714, 2.586, 22.815], [6.627, 0.753, 20.958], [4.278, 4.284, 20.098], [6.659, 9.491, 18.947], [0.19, 2.576, 22.617], [5.157, 2.524, 20.5], [7.969, 6.08, 22.805], [8.763, 9.497, 20.389], [5.435, 2.592, 22.615], [6.851, 0.834, 23.097], [2.714, 9.585, 22.803], [0.264, 9.522, 20.347], [5.477, 0.835, 24.564], [8.014, 0.584, 19.263], [5.24, 9.589, 20.468], [8.288, 7.827, 24.624], [9.722, 4.637, 20.1], [7.964, 2.586, 22.81], [3.038, 7.838, 24.622], [9.211, 2.266, 19.534], [4.185, 2.585, 24.201], [1.32, 7.906, 21.043], [1.599, 0.834, 23.097], [7.665, 0.931, 17.262], [3.038, 0.832, 24.622], [1.869, 6.218, 18.92], [0.187, 9.585, 22.611], [5.479, 7.834, 24.568], [7.977, 7.872, 19.264], [7.974, 4.073, 19.368], [3.037, 4.337, 24.632], [4.186, 6.084, 24.201], [0.603, 6.107, 20.439], [5.437, 9.58, 22.608], [5.366, 6.67, 12.387], [1.574, 2.443, 18.874], [6.677, 4.294, 20.964], [0.194, 6.079, 22.618], [1.556, 4.343, 21.016], [0.228, 0.829, 24.571], [7.961, 9.581, 22.814], [0.807, 3.995, 16.722], [7.976, 3.729, 17.34], [0.152, 8.191, 16.787], [4.15, 4.786, 10.848], [4.227, 9.647, 18.367], [5.994, 9.463, 16.482], [10.216, 1.88, 16.949], [7.826, 6.55, 12.044], [4.049, 9.514, 14.723], [7.271, 5.762, 16.17], [2.108, 0.926, 16.737], [5.368, 4.223, 16.508], [3.339, 1.109, 14.723], [3.128, 4.403, 17.788], [3.665, 7.186, 14.471], [7.902, 8.704, 11.595], [5.809, 7.286, 15.464], [5.466, 1.282, 15.685], [4.153, 7.862, 20.49], [4.334, 2.145, 18.193]]}, "structure_after_r2SCAN": {"cell_angstrom": [10.5, 10.5, 30.0], "elements": "Si O Si O O Si Si O Si O O O O Si O Si O O O O Si O Si O O Si Si Si O O O O Si O O Si O O O Si O O O Si O Si O O O O O O O Si Si O O O O O O O Si Si Si O Si O O Si O O Hf Hf Hf Hf Hf O O O Hf Hf O Hf Hf O O O O O O Hf O O O O O O Hf Hf O Hf O O O O O O Hf O O O Hf O Hf O Hf Hf O O O O O Hf O Hf O O O O O Hf Hf O Hf Hf O O O O O O O O O O Ac O O Ac Ac Pm O Pm O O Ac Ac Ac O O O O O", "tags": "11110010100100000000010111100001010100101010001010110011000111111111001122212222211122112112121211111212111212122212112122121212122112212111212211111111111111111111", "positions_angstrom": [[7.765, 5.053, 9.07], [8.395, 2.683, 12.325], [1.546, 1.735, 11.498], [0.457, 9.761, 14.724], [0.617, 8.298, 5.86], [5.634, 7.336, 8.54], [7.071, 3.581, 12.002], [6.863, 6.361, 8.99], [8.784, 9.797, 11.172], [8.092, 10.269, 7.936], [0.619, 5.64, 5.995], [4.724, 7.526, 9.856], [3.835, 1.949, 5.37], [0.667, 4.243, 6.826], [4.625, 6.351, 7.714], [8.202, 0.136, 6.342], [4.425, 3.103, 7.611], [7.179, 9.641, 5.53], [0.771, 4.534, 8.424], [8.822, 2.155, 8.57], [4.677, 1.736, 8.449], [7.388, 4.362, 10.509], [8.435, 2.931, 7.203], [2.015, 8.877, 10.147], [10.202, 5.625, 15.418], [4.382, 6.376, 10.975], [4.179, 3.172, 11.032], [1.352, 7.004, 6.456], [7.817, 1.752, 6.219], [5.42, 7.312, 5.368], [9.778, 3.491, 6.503], [10.047, 9.566, 10.17], [3.579, 0.453, 6.012], [9.537, 5.078, 12.235], [2.006, 3.444, 6.393], [1.659, 7.691, 11.202], [9.753, 10.49, 5.861], [1.272, 7.04, 8.089], [6.901, 4.54, 13.253], [5.799, 8.831, 5.934], [2.932, 2.551, 11.938], [2.869, 7.014, 5.907], [1.505, 0.544, 12.658], [7.788, 0.97, 8.984], [6.238, 1.427, 8.773], [0.658, 9.84, 6.357], [9.244, 5.763, 9.022], [2.009, 0.063, 5.803], [0.771, 6.523, 10.506], [0.725, 9.852, 7.966], [7.936, 0.521, 10.51], [10.511, 3.366, 14.026], [3.978, 0.544, 7.59], [3.627, 3.347, 6.215], [0.45, 9.838, 13.139], [1.478, 0.941, 10.068], [5.976, 8.555, 7.527], [4.214, 4.76, 5.616], [7.401, 4.099, 7.726], [0.959, 8.398, 12.502], [9.488, 10.256, 12.588], [4.004, 2.095, 9.844], [0.859, 4.552, 14.937], [0.366, 5.994, 9.039], [9.806, 3.55, 12.54], [5.605, 2.831, 11.757], [0.968, 9.976, 9.55], [2.144, 5.264, 14.268], [4.566, 9.791, 5.452], [4.319, 6.324, 6.112], [0.342, 2.777, 11.52], [3.028, 6.968, 11.702], [7.457, 3.906, 22.53], [10.045, 2.153, 23.629], [4.794, 9.155, 23.622], [6.713, 2.166, 16.544], [10.047, 9.152, 23.626], [8.898, 0.406, 24.054], [6.048, 5.654, 22.046], [3.327, 5.655, 22.241], [2.211, 3.906, 22.533], [6.008, 5.66, 19.739], [4.616, 0.39, 19.918], [1.065, 2.316, 19.913], [10.044, 5.652, 23.628], [6.088, 3.908, 24.005], [2.338, 9.023, 18.314], [7.295, 7.316, 20.371], [0.838, 7.408, 23.995], [3.172, 7.306, 16.224], [10.492, 9.994, 17.876], [2.211, 7.406, 22.525], [7.29, 2.031, 18.588], [8.897, 3.906, 24.057], [5.274, 6.079, 17.846], [0.838, 3.901, 24.003], [8.658, 7.564, 16.785], [1.714, 0.393, 20.358], [3.758, 7.448, 18.115], [3.444, 0.308, 18.012], [10.558, 7.073, 18.817], [7.46, 7.401, 22.527], [7.831, 5.537, 18.453], [3.324, 2.158, 22.245], [7.221, 0.349, 20.396], [4.922, 3.902, 19.56], [7.275, 9.102, 18.409], [0.8, 2.148, 22.047], [5.774, 2.097, 19.916], [8.578, 5.652, 22.235], [9.379, 9.138, 19.878], [6.045, 2.164, 22.046], [7.461, 0.406, 22.527], [3.324, 9.156, 22.234], [0.878, 9.11, 19.798], [6.087, 0.407, 23.994], [8.626, 0.185, 18.69], [5.838, 9.207, 19.903], [8.898, 7.398, 24.054], [10.38, 4.215, 19.495], [8.573, 2.157, 22.24], [3.648, 7.409, 24.052], [9.812, 1.843, 19.026], [4.795, 2.157, 23.631], [1.964, 7.492, 20.479], [2.208, 0.405, 22.527], [8.262, 0.56, 16.696], [3.647, 0.404, 24.053], [2.503, 5.82, 18.4], [0.796, 9.157, 22.041], [6.088, 7.406, 23.998], [8.595, 7.511, 18.786], [8.619, 3.632, 18.823], [3.647, 3.909, 24.062], [4.796, 5.656, 23.631], [1.229, 5.684, 19.884], [6.047, 9.151, 22.038], [5.521, 6.437, 12.046], [2.188, 1.976, 18.31], [7.323, 3.876, 20.402], [0.803, 5.651, 22.048], [2.181, 3.91, 20.443], [0.838, 0.401, 24.001], [8.57, 9.153, 22.245], [1.387, 3.614, 16.175], [8.567, 3.328, 16.794], [0.712, 7.796, 16.358], [4.062, 4.76, 10.629], [4.86, 9.233, 17.86], [6.726, 9.125, 15.887], [10.769, 1.436, 16.295], [7.77, 6.521, 12.448], [4.717, 8.961, 14.282], [7.862, 5.465, 16.015], [2.841, 0.566, 16.127], [5.915, 3.914, 16.079], [4.002, 0.563, 14.065], [3.667, 3.944, 17.324], [4.334, 6.576, 14.238], [7.95, 8.487, 11.383], [6.907, 7.019, 14.58], [6.039, 0.961, 15.12], [4.801, 7.436, 19.97], [4.98, 1.765, 17.719]]}, "notes_on_the_results": {"known_limit": "Where our DFT code holds a lanthanide's 4f shell in the core, it uses pslibrary's PAW files with an added f projector. That projector was set by agreement with VASP, so a repeat in VASP isn't wholly independent. "}, "run_times": ["melt and quench of 2 cells with the learned potential PET-MAD, 64 runs (164 atoms): 2,032 to 6,404 s each on 4 vCPUs (AMD EPYC, Intel Xeon).", "r²SCAN relaxation in our DFT code, 127 runs (164 atoms): 385 to 2,608 s each on 16 vCPUs (AMD EPYC, Intel Xeon).", "HSE06 single point in our DFT code, 4 runs (164 atoms): 927 to 1,540 s each on 16 vCPUs (AMD EPYC)."]}